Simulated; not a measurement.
{"formula": "C8H20Cl3NPd", "space_group": "C2/m", "property": "relaxed structure and formation energy", "method": {"name": "r²SCAN+rVV10", "program": "dft", "known_error": "On molecular and organic crystals with hydrogen in our tests, none with a Hubbard U, it put 14 formation energies 0.1 eV per atom below their measured enthalpies, and made volumes 5% too small, on average. Its competing phases and elements may have used any of our builds. Put on one zero, their energies agreed within 0.13 meV per atom in nine of ten, but about one magnetic run in fifty ended in another state."}, "notes": ["The hull is built from a list of measured and predicted phases of these elements, in the same method. Most of those were relaxed by a learned potential and then loosely by DFT, which in a few left the potential's cell as it was.", "In our tests the cohesive energies of 22 transition metals missed by 0.4 eV per atom on average, and a compound carries its elements' errors in proportion.", "The formation energy leaves out zero-point energy, which matters with so much hydrogen.", "The cohesive energy is relative to free atoms, and not to free molecules.", "An organic compound can lie far above the hull and still keep, since its bonds change only over high barriers.", "The groups are judged by their atoms' distances, and leave out bonds to metals.", "A label such as H1 counts that element's sites, in the structure's order.", "The formation energy is relative to N₂ molecules, H₂ molecules, fcc Pd (ferromagnetic in r²SCAN+rVV10, unlike the real metal; the moments lower that metal by about 10 meV per Pd atom), graphite and Cl₂ molecules.", "Our list of phases has no other structure of this formula, so none was compared."], "caution": "Some of these results are doubtful; see the notes after them.", "values": {"formation_energy_eV_per_atom": -0.279, "energy_above_hull_meV_per_atom": 72, "cohesive_energy_eV_per_atom": 3.96, "band_gap_eV": 1.93, "gap_is_direct": false, "least_direct_gap_eV": 1.95, "density_g_per_cm3": 1.73, "volume_Å3_per_atom": 9.99, "magnetic_order": "none", "covalent_groups_of_non_metals_per_formula_unit": {"C8H20N": 1}, "dimensions_of_bonding": 0, "is_polar": false, "nearest_neighbours_Å": {"H–C": 1.09, "N–C": 1.51, "Pd–Cl": 2.29}, "neighbours": {"N": "4 C (1 at 1.51 and 3 at 1.52 Å)", "H1, H2, H3, H4, H5, H6, H7, H8, H9, H10 and H11": "1 C at 1.09 Å", "Pd": "4 Cl (2 at 2.29 and 2 at 2.33 Å) [PdCl₄ square, angles 86 to 95°]", "C1, C2 and C5": "2 H at 1.09 Å (107 to 108° apart), 1 C at 1.51 Å and 1 N at 1.51 to 1.52 Å (C–C–N 115 to 116°)", "C3, C4 and C6": "3 H at 1.09 Å and 1 C at 1.51 Å", "Cl1": "2 Pd at 2.33 Å (94° apart)", "Cl2": "1 Pd at 2.29 Å"}, "shortest_distances_of_other_pairs_Å": {"Pd–Pd": 3.41}, "lowest_mixture_of_other_formulas": [{"formula": "CH4", "space_group": "I-43m", "share_of_atoms": 0.606, "formation_energy_eV_per_atom": -0.258, "structure_is_from": "the Materials Project"}, {"formula": "(NH4)2PdCl4", "space_group": "P422", "share_of_atoms": 0.227, "formation_energy_eV_per_atom": -0.715, "structure_is_from": "our own calculations"}, {"formula": "C", "share_of_atoms": 0.121}, {"formula": "PdCl2", "space_group": "P2_1/c", "share_of_atoms": 0.045, "formation_energy_eV_per_atom": -0.712, "structure_is_from": "the Materials Project"}], "energy_above_that_mixture_meV_per_atom": 72}, "structure": {"cell": {"a": 14.985, "b": 12.067, "c": 8.554, "beta": 121.55}, "sites": [["N", "4i", 0.247, 0, 0.3004], ["H", "4i", 0.1312, 0, 0.8302], ["H", "4i", 0.1993, 0, 0.6552], ["H", "8j", 0.1148, 0.0731, 0.0774], ["H", "8j", 0.1277, 0.4048, 0.5006], ["H", "8j", 0.1367, 0.0727, 0.3483], ["H", "8j", 0.1367, 0.4119, 0.7135], ["H", "8j", 0.1759, 0.2256, 0.6454], ["H", "8j", 0.1974, 0.4268, 0.3375], ["H", "8j", 0.217, 0.2226, 0.1484], ["H", "8j", 0.2117, 0.2245, 0.3496], ["H", "8j", 0.2532, 0.4264, 0.0199], ["Pd", "4g", 0, 0.3587, 0], ["C", "4i", 0.1626, 0, 0.0988], ["C", "4i", 0.1874, 0, 0.3992], ["C", "4i", 0.2012, 0, 0.9676], ["C", "4i", 0.2532, 0, 0.6059], ["C", "8j", 0.182, 0.3997, 0.6484], ["C", "8j", 0.2369, 0.289, 0.7032], ["Cl", "4i", 0.4781, 0, 0.1626], ["Cl", "8j", 0.0158, 0.2306, 0.8181]], "relaxed_in": "r²SCAN+rVV10", "before_relaxation": {"source": "a measured one from the Crystallography Open Database", "space_group": "C2/m", "cell": {"a": 15.456, "b": 12.238, "c": 8.725, "beta": 122.37}, "sites": [["N", "4i", 0.2475, 0, 0.2714], ["H", "4i", 0.1603, 0, 0.8257], ["H", "4i", 0.1917, 0, 0.5967], ["H", "8j", 0.1257, 0.0608, 0.037], ["H", "8j", 0.1341, 0.404, 0.5414], ["H", "8j", 0.1368, 0.0605, 0.3071], ["H", "8j", 0.1388, 0.4069, 0.7165], ["H", "8j", 0.1835, 0.2339, 0.6791], ["H", "8j", 0.2168, 0.4353, 0.3937], ["H", "8j", 0.219, 0.2133, 0.1496], ["H", "8j", 0.2269, 0.218, 0.3381], ["H", "8j", 0.2427, 0.4353, 0.022], ["Pd", "4g", 0, 0.3612, 0], ["C", "4i", 0.1715, 0, 0.0692], ["C", "4i", 0.1836, 0, 0.3541], ["C", "4i", 0.2155, 0, 0.9525], ["C", "4i", 0.2406, 0, 0.5593], ["C", "8j", 0.1826, 0.401, 0.67], ["C", "8j", 0.2347, 0.2911, 0.7198], ["Cl", "4i", 0.4907, 0, 0.1722], ["Cl", "8j", 0.0068, 0.2345, 0.8149]]}}, "measured": ["Measured at an unlisted temperature: a = 15.456 Å, b = 12.238 Å, c = 8.725 Å and β = 122.37° (Acta Crystallographica C, 2004; COD 2014172). The relaxed volume is 5.4% smaller. In the measured cell, the relaxed fractional coordinates put the farthest atom 0.49 Å from its measured place."], "notes_on_the_results": {"notes": ["DFT reaches this structure both by itself and after a learned potential has taken the relaxation's first steps. No distortion of lower symmetry was looked for, except any that an order of spins or orbitals brings, so the crystal may be unstable against one.", "Its volume ends 5% smaller than in the measured structure from which it began. The calculation leaves out thermal and zero-point expansion.", "Through its 4 Cl, Pd shares an edge with 1 Pd. That count leaves out N and C.", "The strongest bonds, judged by their lengths, form separate C₈H₂₀N and Pd₂Cl₆ groups, and the shortest contact between those is H–H at 2.21 Å. That joins two of one kind of part, and not parts of different kinds. Between atoms other than H it is C–Cl at 3.43 Å.", "No moments survive from a start with parallel spins.", "The band gap is indirect, from the zone-boundary point k = (0.5, 0.5, 0) to the zone-boundary point k = (1, 0, −0.5). The least direct gap lies at the zone-boundary point k = (1, 0, −0.5). Here k is in the reciprocal axes of the conventional cell.", "In our tests on crystals of molecules, so narrow a gap in r²SCAN+rVV10 was typically 25 to 40% narrower than HSE06's."]}, "run_times": {"relaxation_and_ground_state": ["The learned potential PET-MAD, first guess at the structure, which DFT may not use (66 atoms): 40 s on 4 vCPUs (AMD EPYC).", "r²SCAN+rVV10 single point, 2 runs (66 atoms, 18 k-points, spin-polarised): 14 to 23 s each on 16 vCPUs (Intel Xeon).", "r²SCAN+rVV10 relaxation, 4 runs (66 atoms): from 12 s (12 k-points, 4 steps) to 37 s (18 k-points, 10 steps) on 16 vCPUs (Intel Xeon), summing to 94 s.", "r²SCAN+rVV10 single point with band energies, 2 runs (66 atoms, 18 k-points): 22 s (bands at 70 k-points) and 67 s (bands at 50 k-points) on 16 vCPUs (Intel Xeon).", "Together these used 61 vCPU-minutes."]}}